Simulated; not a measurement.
{"series": "Guests making the same hops into vacancies of amorphous Ta₂N, in which only the guest changes", "guest": "Ag", "host": "amorphous Ta₂N", "what": "One Ag atom on a site of Ta, hopping into a vacancy of that site's element beside it. A real glass needn't diffuse by vacancies, which can close up, above all when it's warm.", "method": "Plane-wave PAW DFT in our DFT code, in neutral cells at the host's own lattice, with a Gaussian smearing of 0.1 eV and no vibrational terms. r²SCAN relaxed the atoms to about 0.025 eV/Å, and ran climbing-image elastic bands to 0.06, at the one k-point (¼, ¼, ¼) and without the program's default test that a top has only one unstable direction. Its energies are single points with a search for lower electronic states, on a shifted 2×2×2 mesh, with a smooth cutoff centred on 510 eV, and are extrapolated to no smearing. PBEsol and RPBE have the same structures, scaled to the host's volume in that functional, with no relaxation or search of their own, so a very low barrier can come out negative. They start from r²SCAN's state, or for a foreign guest from V to Ni afresh, with a moment on it.", "search": "The learned potential PET-MAD-S 1.6 tried 24 random vacancies, each with up to three of its nearest like atoms. 23 stayed open at both ends of a hop with a barrier, and each took its easiest such hop. r²SCAN ran 12 of them for the host's own atom, and these are among those that it confirmed. So they aren't a fair sample of all its sites, and probably favour that atom over a guest. A guest starts from that atom's band. The potential also relaxed three bowed paths for it, and r²SCAN ran the lowest that went another way, if that was about as low. Other neighbours' hops, and the vacancy's way back round the guest, weren't tried.", "definitions": "The substitution energy is that of exchanging a host atom for the guest, with both elements as reservoirs. It and the binding count from any lower state to which the host relaxed once its atom was put back (host_settled_by_eV). A vacancy's formation energy is against its own element too. The binding is positive where the guest makes the vacancy cheaper to form. The barrier is the path's top over its start. The activation over the host's own atom is the guest's barrier, less that atom's on the same hop and less the binding. An element's reference is its crystal, relaxed in each functional: face-centred cubic Ag; body-centred cubic Ta. A rate is (kT/h) exp(−barrier/kT), with that prefactor assumed, for a guest that is already at the start. It ignores the hop back, and so is no rate of diffusion. Neighbours lie within 0.45 Å of the sum of the two covalent radii. Charges and volumes are Bader's, and are null where the program warned of unstable basins at or beside the guest, and for Be, whose charges proved erratic. Moments are Hirshfeld's, and in a host that is otherwise no magnet a small one on the cell alone may be an artefact. atoms_near lists those within 3.6 Å of the guest, by their x, y and z from it in Å. band is at the one k-point, and gives each image's distance of the guest from its start in Å, and its energy in eV. Of the other bands, an unfinished one was usually stopped as too high, so its top is no saddle, and one to no well ends under 0.05 eV below its top. band's_warnings are the program's own codes. estimated_change_at_a_relaxed_volume_eV comes from the pressures and the bulk modulus, and isn't included in any value.", "lab_check": "This sort of host hasn't been checked. In metallic glasses, changes between guests in the main method's mean activation over the host's own atom missed those in measured activation energies of diffusion by 105% of their size.", "known_errors": "Sites differ, and one guest's barriers in one host scatter by a median 60% of their mean. A missed path leaves a barrier too high. Twice as many bowed paths from another seed moved 48 barriers by a mean of 0.000 eV (0.0% of their mean size). Going from the one k-point to the mesh moved 1309 barriers of voids and vacancies by a mean of 0.05 eV (5% of their mean size), and a 3×3×3 mesh then moved 16 voids' barriers by a mean of 0.02 eV (1% of their mean size). VASP's r²SCAN, on the same structures, differed from 23 barriers by a mean of 0.005 eV (0.5% of their mean size). The test of a top's order left 13 voids' barriers unchanged, 12 of them in metallic glasses. Three more, in trial cells of nitrides, gave no comparison, as the repeat found a lower start. No larger cell was tried.", "the_host": {"cells": "3 periodic cells with no surface, chosen from four or five for a low energy and no strong Bragg peak, though so small a cell can be partly ordered or demixed. Learned potentials quenched them from the melt (NEP89, under 1 GPa, at about 600 K/ps; PET-MAD-S 1.6 at about 3000 K/ps), with springs to keep hot anions from pairing. The learned PET-MAD-S 1.6 annealed each briefly and kept whichever of 460 or more local disturbances, swaps of unlike atoms among them, lowered it, and r²SCAN relaxed it to about zero stress. Such a glass can still settle further, and a deposited film can be more porous, less pure or crystalline.", "atoms_in_a_cell": {"N": 36, "Ta": 72}, "in_r²SCAN_without_spin": {"density_g_cm3": 14.87, "one_cell's_rough_bulk_modulus_GPa": 240, "states_at_the_Fermi_level_per_eV_and_atom": 0.42, "mean_Bader_charges_e": {"N": -1.76, "Ta": 0.88}}}, "over_the_hops": {"on_Ta_sites": {"substitution_energy_eV": {"count": 4, "mean": {"r²SCAN": 2.52, "PBEsol": 2.55, "RPBE": 2.41}, "r²SCAN's_range": [1.18, 3.46], "r²SCAN's_standard_error": 0.56, "methods'_agreement_beyond_0.05_eV": {"on_each_member's_sign": {"agree": 4, "disagree": 0}, "on_each_pair's_order": {"agree": 5, "disagree": 0, "too_close_to_tell": 1}}}, "binding_to_the_vacancy_eV": {"count": 1, "mean": {"r²SCAN": 0.42, "PBEsol": 0.39, "RPBE": 0.51}, "methods'_agreement_beyond_0.05_eV": {"on_each_member's_sign": {"agree": 1, "disagree": 0}}}, "barrier_eV": null, "activation_over_the_host's_own_atom_eV": null}}, "hops": [{"hop": 1, "cell": 1, "between_sites_of": "Ta", "no_barrier": "The guest hardly rests at its start, as its path rises by under 0.05 eV, on the band or in the single points.", "no_binding": "The pair falls from its start with hardly any barrier, so that is no resting place.", "doubts": ["At the start, the guest lies over 1 Å from its place in the hop of the host's own atom."], "substitution_energy_eV": {"r²SCAN": 2.0, "PBEsol": 2.04, "RPBE": 1.89}, "barrier_of_the_host's_own_atom_eV": {"r²SCAN": 0.29, "PBEsol": 0.47, "RPBE": 0.35}, "vacancy's_formation_energy_with_no_guest_eV": {"r²SCAN": 2.66, "PBEsol": 2.77, "RPBE": 2.37}, "in_r²SCAN": {"with_no_vacancy": {"distance_from_the_site_Å": 0.9, "neighbours": {"N": {"count": 2, "shortest_Å": 2.27, "mean_Å": 2.39}, "Ta": {"count": 9, "shortest_Å": 2.77, "mean_Å": 2.99}}, "charge_e": -0.53, "volume_Å³": 18.7, "moment_μB": 0.0}, "at_the_start": {"neighbours": {"N": {"count": 2, "shortest_Å": 2.26, "mean_Å": 2.4}, "Ta": {"count": 9, "shortest_Å": 2.79, "mean_Å": 3.14}}, "charge_e": -0.08, "volume_Å³": 18.7, "moment_μB": 0.0, "atoms_near": "N 0.23 -0.03 -2.25; N -0.49 0.46 2.46; N -0.42 -2.21 1.44; Ta 1.00 -1.01 2.40; Ta -1.61 1.17 -1.99; Ta 2.67 0.87 0.39; N 1.29 2.32 1.06; Ta 2.14 -1.13 -1.81; Ta -2.12 -0.71 2.10; Ta 0.91 -3.01 0.14; N -2.33 -0.80 -2.05; Ta 0.72 3.33 -0.62; N 0.77 -2.77 -2.04; Ta 1.24 1.55 -2.94; N 2.47 2.10 -1.45; Ta -0.74 -1.70 -3.03"}}}, {"hop": 2, "cell": 1, "between_sites_of": "Ta", "no_barrier": "The guest hardly rests at its start, as its path rises by under 0.05 eV, on the band or in the single points.", "no_binding": "The pair falls from its start with hardly any barrier, so that is no resting place.", "substitution_energy_eV": {"r²SCAN": 3.46, "PBEsol": 3.46, "RPBE": 3.33}, "barrier_of_the_host's_own_atom_eV": {"r²SCAN": 1.17, "PBEsol": 1.09, "RPBE": 1.15}, "vacancy's_formation_energy_with_no_guest_eV": {"PBEsol": 1.79, "RPBE": 1.34}, "in_r²SCAN": {"with_no_vacancy": {"distance_from_the_site_Å": 0.3, "neighbours": {"N": {"count": 3, "shortest_Å": 2.26, "mean_Å": 2.35}, "Ta": {"count": 11, "shortest_Å": 2.7, "mean_Å": 3.08}}, "charge_e": 0.01, "volume_Å³": 15.7, "moment_μB": 0.0}, "at_the_start": {"neighbours": {"N": {"count": 3, "shortest_Å": 2.28, "mean_Å": 2.37}, "Ta": {"count": 8, "shortest_Å": 2.73, "mean_Å": 2.98}}, "charge_e": 0.02, "volume_Å³": 17.1, "moment_μB": 0.0, "atoms_near": "N -1.71 1.49 0.24; N 2.27 0.32 -0.11; N -2.02 -1.48 -0.43; Ta 2.10 -1.72 -0.25; Ta -0.82 1.95 -1.76; Ta -1.68 -1.62 1.59; N -0.99 -0.04 2.68; Ta 1.83 2.13 -0.70; Ta -0.47 -2.79 -0.96; Ta 2.43 0.57 1.92; Ta -2.25 -0.43 -2.17; Ta -0.59 3.17 0.77; N -0.69 -1.71 -2.85"}}}, {"hop": 3, "cell": 2, "between_sites_of": "Ta", "no_barrier": "The guest hardly rests at its start, as its path rises by under 0.05 eV, on the band or in the single points.", "substitution_energy_eV": {"r²SCAN": 1.18, "PBEsol": 1.06, "RPBE": 1.13}, "binding_to_the_vacancy_eV": {"r²SCAN": 0.42, "PBEsol": 0.39, "RPBE": 0.51}, "barrier_of_the_host's_own_atom_eV": {"r²SCAN": 0.72, "PBEsol": 0.58, "RPBE": 0.71}, "vacancy's_formation_energy_with_no_guest_eV": {"r²SCAN": 1.71, "PBEsol": 1.98, "RPBE": 1.4}, "in_r²SCAN": {"with_no_vacancy": {"distance_from_the_site_Å": 0.2, "neighbours": {"N": {"count": 1, "shortest_Å": 2.51, "mean_Å": 2.51}, "Ta": {"count": 9, "shortest_Å": 2.72, "mean_Å": 2.94}}, "charge_e": -0.84, "volume_Å³": 19.9, "moment_μB": 0.0}, "at_the_start": {"neighbours": {"N": {"count": 1, "shortest_Å": 2.52, "mean_Å": 2.52}, "Ta": {"count": 9, "shortest_Å": 2.85, "mean_Å": 3.16}}, "charge_e": -0.36, "volume_Å³": 21.6, "moment_μB": 0.0}}}, {"hop": 4, "cell": 3, "between_sites_of": "Ta", "no_barrier": "From both sites the guest relaxed to within 1 Å of one place, so it makes no hop between them.", "no_binding": "The guest's places with and without the vacancy are 3.0 Å apart, so the difference between two sites would count as binding.", "doubts": ["At the start, the guest lies over 1 Å from its place in the hop of the host's own atom."], "substitution_energy_eV": {"r²SCAN": 3.46, "PBEsol": 3.62, "RPBE": 3.29}, "barrier_of_the_host's_own_atom_eV": {"r²SCAN": 0.5, "PBEsol": 0.61, "RPBE": 0.48}, "vacancy's_formation_energy_with_no_guest_eV": {"PBEsol": 2.78, "RPBE": 2.59}, "in_r²SCAN": {"with_no_vacancy": {"distance_from_the_site_Å": 0.2, "neighbours": {"N": {"count": 5, "shortest_Å": 2.24, "mean_Å": 2.35}, "Ta": {"count": 8, "shortest_Å": 2.79, "mean_Å": 2.97}}, "charge_e": 0.29, "volume_Å³": 14.8, "moment_μB": 0.0}, "at_the_start": {"neighbours": {"N": {"count": 1, "shortest_Å": 2.44, "mean_Å": 2.44}, "Ta": {"count": 10, "shortest_Å": 2.84, "mean_Å": 3.0}}, "charge_e": -0.67, "volume_Å³": 20.0, "moment_μB": 0.0, "atoms_near": "N -0.61 -1.22 -2.03; Ta 0.14 -0.35 2.82; Ta 2.66 -0.78 0.62; Ta -1.40 2.51 -0.05; Ta -2.38 -0.02 -1.61; Ta 2.31 1.38 -1.27; Ta 1.10 -2.39 -1.45; Ta -2.58 -1.05 1.14; Ta 1.64 1.89 1.77; Ta 0.57 -2.72 1.37; N -0.18 1.73 2.71; N -1.60 1.98 -2.12; Ta -1.62 -2.83 -1.07"}}}], "run_times": ["r²SCAN relaxations and elastic bands in our DFT code, for a hop into a vacancy, 4 runs (107 atoms): 40 to 65 s each on one H200.", "searches for lower electronic states, and single points in r²SCAN, PBEsol and RPBE, in our DFT code, 10 runs (107 to 108 atoms): 49 to 171 s each on one H200.", "a search for paths on the learned potential PET-MAD-S 1.6, 4 runs (107 atoms): 50 to 498 s each on 4 vCPUs (AMD EPYC).", "r²SCAN relaxations and elastic bands in our DFT code, for a hop into a vacancy, 4 runs (107 atoms): 502 to 2,168 s each on 16 vCPUs (AMD EPYC).", "r²SCAN relaxations in our DFT code, of a guest on the host's site, 4 runs (108 atoms): 296 to 536 s each on 8 vCPUs (AMD EPYC).", "searches for lower electronic states, and single points in r²SCAN, PBEsol and RPBE, in our DFT code, 4 runs (108 atoms): 1,870 to 2,481 s each on 16 vCPUs (AMD EPYC).", "r²SCAN relaxation of an element's crystal in our DFT code, 2 runs (1 atoms): 8 to 11 s each on 8 vCPUs (AMD EPYC).", "PBEsol relaxation of an element's crystal in our DFT code, 2 runs (1 atoms): 6 to 8 s each on 8 vCPUs (AMD EPYC).", "RPBE relaxation of an element's crystal in our DFT code, 2 runs (1 atoms): 7 to 9 s each on 8 vCPUs (AMD EPYC).", "searches for lower electronic states, and single points in r²SCAN, PBEsol and RPBE, in our DFT code (108 atoms): 56 s on one H100."]}